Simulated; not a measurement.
{"formula": "Hf5CN4", "space_group": "R-3m", "property": "orbital make-up of the electronic states", "method": {"name": "r²SCAN, with Löwdin's projections of the states", "program": "our DFT code", "known_error": "In our tests on 61 crystals, our DFT code and VASP agreed within 0.05 eV on a centre and 1 point on a share nine times in ten, but another choice of orbitals often changes a share by 10 to 60% of itself, and typically moves a centre by 0.1 eV, or by 0.3 for an early metal's d and 0.7 for a metal's p."}, "notes": ["Our DFT code projects the states on free atoms' orbitals, made orthogonal by Löwdin's method, and our own script averages over energy, so counts and shares are approximate.", "A shell's centre is the mean energy of the middle 80% of its filled states, over all its element's atoms, and its marks are the means around their 10% and 90% points. Its count includes its share of the bonds, so a formally empty shell has one too.", "What a shell has below the lowest energy that is counted, as in the 2s bands of N, O and F, is left out, so its count can be short.", "Energies are from the Fermi level, and states are counted down to −12 eV. A shell may have gaps between its marks, so its centre is a mean and needn't be a level. Weight in a distant band can pull a mark far out, and the centre too.", "Densities of states are of both spins, and are converged to about 5%, except beside narrow peaks and in dips. Those at the Fermi level are averaged over about 0.1 eV, so beside a steep edge they take in its tail.", "The rest of the states lies in shells that aren't named, such as most elements' outer s, or in no orbital, as between the atoms. Most metals' empty p shells aren't projected on, so their neighbours' counts and shares take in part of that weight.", "These states are calculated without spin–orbit coupling, which would split Hf 5d.", "The remaining notes are on the crystal's structure and ground state.", "Another structure of this formula, one from Alexandria in space group I4/m, lies 16 meV per atom below the crystal."], "values": {"filled_shells": {"Hf 5d": {"electrons_per_atom": 2.5, "centre_eV": -4.69, "lower_mark_eV": -7.9, "upper_mark_eV": -0.7}, "C 2p": {"electrons_per_atom": 3.4, "centre_eV": -3.96, "lower_mark_eV": -5.9, "upper_mark_eV": -2.4}, "N 2p": {"electrons_per_atom": 4.1, "centre_eV": -5.81, "lower_mark_eV": -7.5, "upper_mark_eV": -3.9}}, "states_at_the_fermi_level_per_eV_per_atom": 0.27, "mean_states_per_eV_per_atom_in_ranges_from_the_fermi_level": {"−1.5 to 0 eV": 0.19, "−0.3 to 0 eV": 0.25, "0 to 0.3 eV": 0.3, "0 to 1.5 eV": 0.32}, "shares_at_the_fermi_level_percent": {"Hf 5d": 77, "N 2p": 15, "C 2p": 4, "the rest": 4}, "states_at_the_fermi_level_per_eV_per_atom_of_its_element": {"Hf 5d": 0.42, "C 2p": 0.11, "N 2p": 0.1}}, "structure": {"cell": {"a": 3.221, "c": 39.337}, "sites": [["Hf", "3a", 0, 0, 0], ["Hf", "6c", 0, 0, 0.1995], ["Hf", "6c", 0, 0, 0.3992], ["C", "3b", 0, 0, 0.5], ["N", "6c", 0, 0, 0.0984], ["N", "6c", 0, 0, 0.2999]], "relaxed_in": "r²SCAN", "starting_structure": "a calculated one, made by putting other elements into a structure from the Materials Project or the Crystallography Open Database and relaxing it with the learned potential PET-OMat"}, "ground_state": {"method": "r²SCAN", "program": "our DFT code", "energy_above_hull_meV_per_atom": 28, "magnetic_order": "none"}, "notes_on_the_results": {"notes": ["Within 1.5 eV of the Fermi level the density of states, per eV and atom and averaged over about 0.1 eV, is highest (0.38) at the upper end of that range. Within 1.5 eV of the Fermi level it is lowest (0.13) at the lower end of that range."]}, "run_times": {"this_property": ["Our DFT code, r²SCAN single point with density of states (10 atoms, 13×13×13 k-mesh, 24×24×24 k-mesh for the density of states): 76 s on 16 vCPUs (AMD EPYC)."]}}